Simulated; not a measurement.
{"formula": "Fr3Lu(PO4)2", "space_group": "P-3m1", "property": "point defect", "of": {"defect": "Zr on Lu's site"}, "method": {"name": "DD-RSH-CAM supercell at one k-point, with the atoms held where r²SCAN left them after a search in PBEsol, and corrected for its size", "program": "VASP 6.6.1, with our DFT code for the band gap and the permittivities, and pydefect 0.10.1 for the correction", "known_error": "Seventeen donors' levels were 0.19 eV from measured ones on average, but the six deeper than 0.1 eV were 0.4 off and the worst 1.7."}, "notes": ["Charges from +1 to −1 were calculated, in a supercell of 56 atoms whose images lie 10.5 Å apart. There, at one mean-value k-point, away from Γ, VASP relaxed eleven defect structures with PBEsol, and then, with r²SCAN, the best at each charge that the defect held. A relaxation stops, often at its first step in the second functional, once it is predicted to gain under 4 meV more in the first or 8 meV in the second, and that gain is counted. One that runs out of steps may have up to 50 meV left. The size correction (after Kumagai and Oba) uses a static permittivity of 9.5 to 11.4 by axis.", "Where Zr has a partly filled d or f shell, its levels are less sure, since its structures and spins come from semilocal functionals, and a hybrid too can misplace such a shell.", "Each charge's spin was chosen at a k-point that splits degenerate levels, and in PBEsol unless another came close there, so a higher one may be the true one. Only the nearest neighbours are listed, so longer bonds may be left out.", "In our tests on nine oxides of Zn, Cd or main-group metals, DD-RSH-CAM's gap was always wider than the measured one, by 0.7 eV on average. So this gap may be too wide, and levels may lie nearer one edge or both than is given.", "The remaining notes are on the crystal's structure and ground state.", "Nearly all the compounds of Fr from which the hull is built are copies of like elements' compounds, so a missing competing phase is likelier than usual.", "The gap in r²SCAN is typically 20 to 30% too narrow, by our tests."], "values": {"host_band_gap_eV": 8.22, "stable_charges": [1, 0, -1], "transition_levels": [{"charges": "+1/0", "above_valence_band_eV": 6.18, "below_conduction_band_eV": 2.05}, {"charges": "0/-1", "above_valence_band_eV": 7.6, "below_conduction_band_eV": 0.63}]}, "structure": {"cell": {"a": 5.768, "c": 8.76}, "sites": [["Fr", "1a", 0, 0, 0], ["Fr", "2d", "1/3", "2/3", 0.2264], ["Lu", "1b", 0, 0, 0.5], ["P", "2d", "1/3", "2/3", 0.6967], ["O", "2d", "1/3", "2/3", 0.8714], ["O", "6i", 0.1865, 0.8135, 0.6382]], "relaxed_in": "r²SCAN", "starting_structure": "a guess, made by putting other elements into a known structure and scaling its cell"}, "ground_state": {"method": "r²SCAN", "program": "our DFT code", "energy_above_hull_meV_per_atom": 0, "magnetic_order": "none"}, "notes_on_the_results": {"notes": ["VASP then ran DD-RSH-CAM on three of the defect's structures and on the perfect cell, with the atoms held. Those are the states that were stable in r²SCAN or might become so, with any other spin that lay lowest in PBEsol but that neither of the two could hold, and the hybrid hasn't tested any other charge. The valence-band top is the perfect cell's highest level, moved by r²SCAN's step from its k-point to the true top, and the gap of 8.2 eV is DD-RSH-CAM's by our DFT code. These values leave out spin–orbit coupling, which hardly changes the ground state's gap. DD-RSH-CAM's share of exact exchange falls from 100% at short range to 33% at long range, which is the inverse of the crystal's electronic permittivity, and is half way between at 0.3 Å.", "As the Fermi level rises through the gap, the defect's charge goes from +1 to 0, then −1. (+1/0) lies 6.18 eV above the valence-band top and 2.05 eV below the conduction-band bottom. (0/−1) lies 7.60 eV above the valence-band top and 0.63 eV below the conduction-band bottom.", "Counting from the valence-band top, the study from r²SCAN's energies, in HSE06's gap of 6.1 eV, has (+1/0) at 4.88 eV. That puts (+1/0) 1.20 eV below HSE06's conduction-band bottom.", "At a charge of +1, it has 6 O at 2.12 Å, where Lu had 6 O at 2.22 Å. At a charge of 0, with one unpaired electron and 94% of the atoms' spin on one Zr, it has 6 O at 2.20 Å, where Lu had 6 O at 2.22 Å. At a charge of −1, with two unpaired electrons and 91% of the atoms' spin on one Zr, it has 6 O at 2.22 to 2.30 Å, where Lu had 6 O at 2.22 Å."]}, "run_times": {"this_property": ["Our DFT code, r²SCAN DFPT permittivity and Born charges with their ground state (14 atoms, 48 k-points, 4×4×4 k-mesh for the field's response in a reduced basis): 2.5 min on 16 vCPUs (Intel Xeon).", "Our DFT code, RPA@r²SCAN dielectric matrix at one q-point with its ground state (14 atoms, 4 k-points, 1,053 empty bands, 150 eV screening cutoff): 27 s on 16 vCPUs (Intel Xeon).", "Our DFT code, DD-RSH-CAM single point (14 atoms, 36 k-points): 1.9 min on 16 vCPUs (Intel Xeon).", "Our DFT code, DD-RSH-CAM's screened stand-in single point with band energies (14 atoms, 36 k-points, bands at 2 k-points): 3.7 min on 16 vCPUs (Intel Xeon).", "Our DFT code, r²SCAN single point (14 atoms, 48 k-points): 12 s on 4 vCPUs (Intel Xeon).", "Our DFT code, HSE06 single point with band energies (14 atoms, 36 k-points, bands at 2 k-points): 2.6 min on 16 vCPUs (Intel Xeon).", "Our DFT code, r²SCAN single point with band energies (14 atoms, 100 k-points, bands at 4 k-points): 16 s on 4 vCPUs (Intel Xeon).", "Our DFT code, r²SCAN DFPT Γ-point phonons, permittivity and Born charges with their ground state (14 atoms, 48 k-points, 4×4×4 k-mesh for the field's response in a reduced basis): 3.2 min on 16 vCPUs (AMD EPYC).", "pydefect, finite-size charge corrections, 13 runs: 2 to 3 s each on 4 vCPUs, summing to 30 s.", "Its runs, timed or not, include those on the perfect crystal, and the semilocal search for the defect's structures."]}}